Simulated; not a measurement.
{"formula": "Y5ZrP6", "space_group": "C2/m", "property": "plasma frequency and Fermi velocity", "method": {"name": "r²SCAN", "program": "The DFT code and BoltzTraP2 26.3.1", "known_error": "In our tests on 28 metals, its plasma frequencies missed the measured ones by 13% in the median and were mostly too high, most of all in the magnets Fe and FeSn, at 1.7 and 2.6 times the measured."}, "notes": ["BoltzTraP2 interpolated the bands from 222 irreducible k-points. The sums over the Fermi surface are at 300 K, without spin–orbit coupling. The plasma frequency is Drude's, unscreened. All electrons are taken to have one mean free path λ, which isn't calculated. Correlations that make electrons heavier are left out."], "values": {"plasma_frequency_eV": 3.35, "rms_fermi_velocity_1e5_m_per_s": 7.41, "resistivity_times_mean_free_path_1e-16_ohm_m2": 33.2, "lowest_plasma_frequency_eV": 3.24, "highest_plasma_frequency_eV": 3.49, "resistivity_times_mean_free_path_along_best_axis_1e-16_ohm_m2": 30.3, "resistivity_times_mean_free_path_along_worst_axis_1e-16_ohm_m2": 35.6}, "structure": {"cell": {"a": 6.866, "b": 11.884, "c": 6.865, "beta": 109.51}, "sites": [["Y", "2a", 0, 0, 0], ["Y", "4g", 0, 0.3315, 0], ["Y", "4h", 0, 0.1661, 0.5], ["Zr", "2d", 0, 0.5, 0.5], ["P", "4i", 0.2585, 0, 0.7445], ["P", "8j", 0.2428, 0.3382, 0.7435]], "relaxed_in": "r²SCAN", "starting_structure": "a calculated one from the Alexandria database"}, "ground_state": {"method": "r²SCAN", "program": "dft", "energy_above_hull_meV_per_atom": 4, "magnetic_order": "none"}, "notes_on_the_results": {"notes": ["The plasma frequency is 3.49 eV at 7° from the normal to the bc plane, 3.30 at 7° from c and 3.24 along b, with a root mean square of 3.35. On their own k-mesh, these sums have 0.17 states per eV and atom at the Fermi level.", "The resistivity times λ is 30.3 × 10⁻¹⁶ Ω m² at 5° from the normal to the bc plane, 34.2 at 5° from c and 35.6 along b, with a harmonic mean of 33.2."]}, "run_times": {"this_property": ["r²SCAN single point with band energies, 3 runs (12 atoms, 192 k-points): from 11 s (bands at 86 k-points) to 22 s (bands at 320 k-points) on 16 vCPUs (AMD EPYC), summing to 49 s.", "BoltzTraP2, band interpolation and Boltzmann transport, 2 runs (12 atoms, 6 bands): 4 s (86 irreducible k-points) and 5 s (222 irreducible k-points) on 4 vCPUs (AMD EPYC).", "Together these used 14 vCPU-minutes."]}}